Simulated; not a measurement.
{"material": "amorphous SiO₂/largely crystalline HfO₂ with an oxide layer of 75% Tb and 25% P", "family": "dipole layers between amorphous silica and largely crystalline hafnia", "design": {"dopant": "Tb", "codopant": "P", "share": 25}, "added_cations_1e14_per_cm2": {"P": 1.81, "Tb": 5.44}, "method": "Learned potentials made this structure. NEP89 quenched the two films, and PET-MAD relaxed them, and then, with every mass set to 25 u, melted the middle of the stack at 5000 K, held it at 3200 K for 4.5 ps, cooled it to 1400 K in 9 ps and then to 100 K, and relaxed it. r²SCAN in our DFT code at 500 eV (PAW, Γ point, dipole correction) then relaxed it for up to 12 steps, towards 0.12 eV/Å. Atoms tagged 0 stayed where the potentials put them, and those tagged 2 moved as one body. The undoped stacks' and crystalline oxides' values were calculated beforehand in our DFT code, with the same PAW files. A threshold shift is the vacuum step of a blank, which is the same stack with a layer of HfO₂, less this stack's. The learned potential is poor for open 4f shells, so it melted Y in place of Tb, and only the DFT relaxation tells the two apart. There Tb is trivalent, with its 4f electrons held in the core, so their levels are left out of the gap. In trials with P alone, no chain of bonds joined the silica to the hafnia in 3 of 16 cells. The shift of such a cell is that of two separate faces with the oxide between them, and not of a bonded gate stack.", "check_against_measurements": "This method missed its check: for six elements, differences between mean shifts were 0.32 V off, where 0.25 was allowed and predicting no change gives 0.44. That supports a large change's direction, and not its size. The other quantities are unchecked. No measured shift was compared for P. No measured shift was compared for Tb.", "limits": "There is no silicon channel, gate metal or fixed charge, and the layer was put at the interface by hand. The potentials have no explicit long-range electrostatics. PET-MAD's energies favour large dipoles more than r²SCAN's do, so it probably exaggerates differences between layers. The slab's free faces can set its gap. The melt's height is fixed by an assumed volume for each oxide, which the added thickness mostly repeats.", "note": "This is one small glass. Its step scatters from glass to glass by 0.6 to 1.2 V, depending on the layer, so only the mean of many is a prediction. A state's shares are as our DFT code divides it among the atoms, and another division would give other shares.", "caution": "Some of these results are doubtful; see the notes after them.", "zero_of_the_shifts": "The blank only adds HfO₂ to HfO₂, which should shift nothing, yet its vacuum step lies 0.26 ± 0.05 V from that of the stack with no layer, for an unknown cause. So the zero of these shifts is unsure by about that much, and those from the blank were mostly more negative than the measured ones.", "threshold_shift_of_all_cells_V": {"mean": -0.314, "standard_error": 0.079, "cells": 126, "mean_from_the_stack_with_no_layer": -0.048}, "r2SCAN": {"vacuum_step_hafnia_less_silica_eV": -0.777, "slab_gap_eV": 4.124, "highest_filled_state_shares": {"Si": 0.0, "O": 0.95, "Hf": 0.04, "Tb": 0.02, "P": 0.0}, "lowest_empty_state_shares": {"Si": 0.0, "O": 0.41, "Hf": 0.55, "Tb": 0.04, "P": 0.0}, "threshold_shift_V": -0.767, "largest_force_left_eV_per_angstrom": 0.117, "dopants": {"P": {"effective_coordination_number": 3.94, "oxygen_bond_angstrom": 1.538, "share_of_its_oxygens_on_Si": 0.12, "share_of_its_oxygens_on_Hf": 0.5}, "Tb": {"effective_coordination_number": 5.01, "oxygen_bond_angstrom": 2.274, "share_of_its_oxygens_on_Si": 0.12, "share_of_its_oxygens_on_Hf": 0.76}}, "Si_O_Si_bridges": 46, "oxygens_on_one_Si": 4, "O_O_bonds": 0}, "structure_from_the_learned_potentials": {"cell_angstrom": [10.5, 10.5, 30.0], "elements": "Si O Si Si Si O O O O Si O O Si O O O O O Si O O Si O O Si Si O Si O Si O O O O Si O O Si O Si O O O Si Si O Si Si Si O Si O O O Si O O O O O O O O Si O O O O O Si O O Hf O Hf O O O O O O Hf O O O Hf Hf O Hf O O Hf Hf Hf O O Hf O Hf O O Hf Hf Hf O Hf O O O Hf O O Hf Hf Hf O O O O O O Hf O O Hf O O O O O O O O O O Hf O O Hf Hf O O O O Tb O O Tb O O Tb Tb O O O Tb P O O O Tb P O O O O", "tags": "0000100111000100000111001101100111011011100001101100001110011011110010002212121222122121222221112111211221222211221221211221112222211111121111111111111111111111111111", "positions_angstrom": [[8.664, 9.329, 6.449], [10.185, 8.838, 6.388], [7.684, 6.596, 6.302], [7.259, 2.282, 8.728], [7.915, 8.859, 11.836], [2.057, 10.131, 6.37], [5.978, 1.662, 7.934], [2.607, 5.425, 11.338], [3.798, 7.632, 12.038], [2.78, 2.374, 9.315], [9.453, 3.037, 5.455], [3.985, 9.291, 7.845], [4.941, 5.082, 6.475], [10.38, 0.001, 9.724], [10.035, 4.465, 7.704], [1.264, 8.725, 8.434], [8.048, 9.364, 7.969], [1.68, 3.224, 8.501], [7.469, 8.053, 8.768], [6.038, 0.898, 14.09], [3.534, 7.296, 9.571], [5.538, 9.984, 13.588], [6.226, 5.941, 5.959], [8.746, 0.332, 5.839], [5.237, 4.391, 9.425], [3.786, 6.425, 10.927], [8.416, 2.32, 7.613], [9.233, 0.775, 10.596], [4.131, 3.215, 9.584], [5.539, 1.998, 6.388], [4.389, 0.881, 6.118], [0.369, 6.257, 12.566], [0.172, 8.114, 10.822], [7.902, 1.349, 9.879], [3.386, 0.126, 7.159], [2.175, 2.029, 10.787], [0.403, 4.969, 10.128], [2.026, 5.938, 6.323], [8.695, 10.269, 11.728], [3.604, 9.205, 11.577], [6.714, 3.689, 9.37], [6.88, 1.986, 5.466], [7.811, 8.13, 5.701], [4.512, 8.522, 9.146], [0.859, 4.606, 8.618], [10.023, 2.01, 11.272], [1.012, 2.229, 11.88], [1.22, 8.806, 6.812], [1.038, 5.169, 11.606], [5.082, 5.462, 10.664], [9.922, 4.499, 6.075], [8.8, 5.603, 5.68], [1.813, 5.718, 7.923], [5.887, 7.891, 8.628], [0.006, 7.848, 12.445], [0.897, 3.778, 12.448], [6.503, 9.163, 12.569], [4.932, 5.23, 8.079], [3.539, 5.602, 5.857], [2.204, 9.623, 10.862], [1.175, 1.454, 13.263], [0.9, 5.006, 5.559], [4.716, 9.497, 10.422], [0.899, 9.24, 9.924], [7.76, 8.192, 10.355], [0.871, 8.794, 13.378], [4.967, 3.49, 6.164], [1.839, 7.519, 6.07], [3.984, 10.094, 12.904], [8.409, 1.913, 6.041], [7.998, 6.759, 7.916], [3.024, 1.074, 8.403], [6.212, 5.22, 23.019], [7.324, 3.471, 22.729], [5.114, 10.432, 20.435], [10.045, 10.468, 22.531], [10.425, 2.237, 18.083], [7.655, 1.722, 24.543], [6.295, 1.571, 20.924], [4.846, 1.718, 24.495], [10.044, 3.464, 22.527], [3.548, 10.468, 24.118], [0.667, 5.1, 20.924], [2.076, 10.467, 22.726], [7.326, 10.473, 22.729], [1.952, 1.949, 17.226], [0.961, 1.718, 23.008], [6.167, 5.532, 20.943], [0.962, 8.718, 23.01], [2.404, 8.719, 24.54], [2.403, 1.72, 24.534], [8.8, 3.468, 24.116], [0.962, 5.217, 23.009], [3.813, 3.407, 20.25], [0.061, 5.192, 18.561], [10.165, 4.883, 15.472], [6.213, 8.722, 23.017], [8.464, 3.495, 19.671], [0.291, 6.874, 20.071], [8.933, 7.377, 19.827], [4.796, 10.471, 22.535], [1.129, 5.3, 16.836], [6.903, 2.357, 15.237], [8.8, 10.47, 24.118], [7.657, 5.219, 24.545], [9.334, 0.825, 17.145], [10.098, 1.719, 24.487], [4.847, 5.219, 24.493], [2.074, 6.968, 22.727], [6.21, 1.721, 23.018], [6.396, 8.861, 20.866], [2.229, 3.178, 19.022], [3.549, 6.967, 24.119], [3.546, 3.468, 24.118], [1.958, 0.038, 20.364], [10.043, 6.967, 22.527], [4.846, 8.718, 24.49], [3.286, 0.849, 16.136], [2.403, 5.218, 24.539], [5.431, 6.592, 15.639], [3.409, 5.355, 20.466], [8.802, 6.968, 24.118], [7.656, 8.724, 24.544], [2.069, 0.251, 18.474], [6.964, 2.131, 19.084], [5.407, 0.587, 18.615], [4.795, 6.968, 22.534], [10.098, 5.216, 24.484], [4.795, 3.468, 22.535], [2.075, 3.47, 22.722], [10.098, 8.713, 24.486], [1.952, 8.924, 16.398], [3.675, 9.026, 19.998], [7.477, 1.93, 17.181], [3.515, 1.326, 20.677], [4.686, 6.801, 20.393], [0.756, 1.631, 20.824], [7.324, 6.972, 22.734], [0.036, 3.392, 19.836], [5.068, 5.11, 17.044], [5.331, 3.524, 18.949], [8.406, 0.478, 19.15], [5.429, 3.522, 15.917], [0.723, 8.84, 20.841], [3.908, 9.796, 17.476], [8.793, 1.362, 15.264], [0.625, 0.995, 15.983], [8.654, 9.524, 20.653], [1.22, 7.706, 18.431], [10.092, 9.369, 17.371], [1.892, 10.335, 14.556], [8.241, 5.753, 15.338], [1.612, 3.489, 16.042], [5.473, 6.425, 18.653], [3.108, 5.528, 17.042], [10.304, 2.886, 14.656], [6.042, 8.005, 15.793], [7.493, 7.94, 15.386], [7.306, 5.236, 17.167], [5.184, 8.942, 14.81], [7.573, 5.618, 19.246], [0.706, 8.344, 17.102], [5.764, 8.646, 17.133], [7.988, 3.761, 14.384], [0.182, 7.161, 16.281], [8.871, 7.881, 12.721]]}, "structure_after_r2SCAN": {"cell_angstrom": [10.5, 10.5, 30.0], "elements": "Si O Si Si Si O O O O Si O O Si O O O O O Si O O Si O O Si Si O Si O Si O O O O Si O O Si O Si O O O Si Si O Si Si Si O Si O O O Si O O O O O O O O Si O O O O O Si O O Hf O Hf O O O O O O Hf O O O Hf Hf O Hf O O Hf Hf Hf O O Hf O Hf O O Hf Hf Hf O Hf O O O Hf O O Hf Hf Hf O O O O O O Hf O O Hf O O O O O O O O O O Hf O O Hf Hf O O O O Tb O O Tb O O Tb Tb O O O Tb P O O O Tb P O O O O", "tags": "0000100111000100000111001101100111011011100001101100001110011011110010002212121222122121222221112111211221222211221221211221112222211111121111111111111111111111111111", "positions_angstrom": [[8.664, 9.329, 6.449], [10.185, 8.838, 6.388], [7.684, 6.596, 6.302], [7.259, 2.282, 8.728], [7.902, 8.784, 11.836], [2.057, 10.131, 6.37], [5.978, 1.662, 7.934], [2.579, 5.372, 11.261], [3.756, 7.565, 12.007], [2.779, 2.368, 9.312], [9.453, 3.037, 5.455], [3.985, 9.291, 7.845], [4.941, 5.082, 6.475], [10.303, -0.102, 9.761], [10.035, 4.465, 7.704], [1.264, 8.725, 8.434], [8.048, 9.364, 7.969], [1.68, 3.224, 8.501], [7.469, 8.053, 8.768], [6.022, 0.522, 14.181], [3.536, 7.281, 9.542], [5.483, 9.662, 13.605], [6.226, 5.941, 5.959], [8.746, 0.332, 5.839], [5.235, 4.38, 9.421], [3.76, 6.38, 10.887], [8.416, 2.32, 7.613], [9.193, 0.723, 10.632], [4.13, 3.206, 9.576], [5.539, 1.998, 6.388], [4.389, 0.881, 6.118], [0.31, 6.105, 12.546], [0.196, 7.973, 10.778], [7.902, 1.351, 9.881], [3.386, 0.126, 7.159], [2.187, 1.947, 10.758], [0.366, 4.896, 10.126], [2.026, 5.938, 6.323], [8.592, 10.245, 11.76], [3.551, 9.135, 11.562], [6.715, 3.689, 9.357], [6.88, 1.986, 5.466], [7.811, 8.13, 5.701], [4.512, 8.522, 9.146], [0.859, 4.606, 8.618], [10.038, 1.917, 11.313], [1.052, 2.11, 11.885], [1.22, 8.806, 6.812], [1.035, 5.048, 11.597], [5.078, 5.444, 10.657], [9.922, 4.499, 6.075], [8.8, 5.603, 5.68], [1.813, 5.718, 7.923], [5.887, 7.891, 8.628], [-0.002, 7.699, 12.398], [0.975, 3.656, 12.43], [6.453, 8.929, 12.533], [4.932, 5.23, 8.079], [3.539, 5.602, 5.857], [2.161, 9.585, 10.863], [1.229, 1.267, 13.225], [0.9, 5.006, 5.559], [4.673, 9.483, 10.431], [0.865, 9.171, 9.934], [7.793, 8.165, 10.334], [0.906, 8.607, 13.313], [4.967, 3.49, 6.164], [1.839, 7.519, 6.07], [3.954, 9.939, 12.928], [8.409, 1.913, 6.041], [7.998, 6.759, 7.916], [3.024, 1.074, 8.403], [6.185, 4.682, 22.971], [7.297, 2.932, 22.68], [5.099, 9.924, 20.39], [10.018, 9.93, 22.483], [10.406, 1.783, 18.067], [7.628, 1.183, 24.494], [6.299, 1.037, 20.893], [4.819, 1.18, 24.446], [10.017, 2.925, 22.479], [3.521, 9.929, 24.07], [0.635, 4.594, 20.88], [2.049, 9.929, 22.678], [7.298, 9.934, 22.681], [1.939, 1.541, 17.255], [0.933, 1.179, 22.96], [6.153, 4.996, 20.891], [0.935, 8.18, 22.962], [2.377, 8.18, 24.492], [2.376, 1.182, 24.486], [8.773, 2.93, 24.068], [0.935, 4.678, 22.961], [3.83, 2.926, 20.239], [0.061, 4.724, 18.52], [10.15, 4.484, 15.46], [6.186, 8.184, 22.969], [8.448, 3.002, 19.647], [0.317, 6.364, 19.987], [8.964, 6.882, 19.76], [4.769, 9.932, 22.487], [1.116, 4.898, 16.801], [6.915, 1.974, 15.261], [8.772, 9.932, 24.07], [7.63, 4.681, 24.497], [9.325, 0.376, 17.114], [10.071, 1.18, 24.439], [4.819, 4.681, 24.445], [2.047, 6.43, 22.679], [6.183, 1.183, 22.97], [6.349, 8.31, 20.816], [2.238, 2.701, 19.028], [3.522, 6.429, 24.071], [3.519, 2.93, 24.07], [1.946, -0.466, 20.312], [10.016, 6.428, 22.479], [4.819, 8.179, 24.442], [3.301, 0.476, 16.176], [2.376, 4.679, 24.491], [5.408, 6.158, 15.531], [3.407, 4.878, 20.404], [8.775, 6.43, 24.07], [7.629, 8.186, 24.496], [2.005, -0.214, 18.43], [6.947, 1.64, 19.064], [5.407, 0.088, 18.574], [4.768, 6.43, 22.486], [10.071, 4.678, 24.436], [4.768, 2.93, 22.487], [2.048, 2.931, 22.674], [10.071, 8.175, 24.438], [1.944, 8.526, 16.305], [3.651, 8.557, 19.9], [7.495, 1.527, 17.175], [3.512, 0.816, 20.627], [4.716, 6.301, 20.35], [0.726, 1.113, 20.778], [7.297, 6.433, 22.686], [0.011, 2.889, 19.832], [5.059, 4.706, 16.982], [5.326, 3.028, 18.924], [8.395, -0.014, 19.087], [5.406, 3.104, 15.901], [0.729, 8.312, 20.78], [3.886, 9.323, 17.449], [8.768, 0.912, 15.243], [0.614, 0.607, 15.951], [8.64, 9.007, 20.598], [1.228, 7.226, 18.318], [10.102, 8.924, 17.32], [1.945, 10.078, 14.536], [8.229, 5.354, 15.261], [1.579, 3.074, 16.062], [5.505, 5.954, 18.61], [3.11, 5.121, 16.989], [10.274, 2.469, 14.675], [5.998, 7.578, 15.668], [7.424, 7.549, 15.188], [7.312, 4.803, 17.09], [5.082, 8.524, 14.727], [7.61, 5.114, 19.2], [0.717, 7.918, 17.01], [5.769, 8.187, 17.027], [7.999, 3.34, 14.357], [0.191, 6.76, 16.161], [8.886, 7.816, 12.675]]}, "notes_on_the_results": {"known_limit": "Where our DFT code holds a lanthanide's 4f shell in the core, it uses pslibrary's PAW files with an added f projector. That projector was set by agreement with VASP, so a repeat in VASP isn't wholly independent. "}, "run_times": ["melt and quench of 2 cells with the learned potential PET-MAD, 64 runs (166 atoms): 2,420 to 5,360 s each on 4 vCPUs (AMD EPYC, Intel Xeon).", "r²SCAN relaxation in our DFT code, 128 runs (166 atoms): 146 to 1,028 s each on 16 vCPUs (AMD EPYC, Intel Xeon).", "HSE06 single point in our DFT code, 4 runs (166 atoms): 544 to 955 s each on 16 vCPUs (AMD EPYC, Intel Xeon)."]}